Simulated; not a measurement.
{"formula": "C12H18AgN5O3S", "space_group": "Pmn2_1", "property": "relaxed structure and formation energy", "method": {"name": "r²SCAN+rVV10", "program": "dft", "known_error": "On molecular and organic crystals with hydrogen in our tests, none with a Hubbard U, it put 14 formation energies 0.1 eV per atom below their measured enthalpies, and made volumes 5% too small, on average. Its competing phases and elements may have used any of our builds. Put on one zero, their energies agreed within 0.13 meV per atom in nine of ten, but about one magnetic run in fifty ended in another state."}, "notes": ["The hull is built from a list of measured and predicted phases of these elements, in the same method. Most of those were relaxed by a learned potential and then loosely by DFT, which in a few left the potential's cell as it was.", "In our tests the cohesive energies of 22 transition metals missed by 0.4 eV per atom on average, and a compound carries its elements' errors in proportion.", "The formation energy leaves out zero-point energy, which matters with so much hydrogen, and in our tests those of compounds rich in N–H bonds lay 0.06 to 0.19 eV per atom below their measured enthalpies.", "An organic compound can lie far above the hull and still keep, since its bonds change only over high barriers.", "The groups are judged by their atoms' distances, and leave out bonds to metals.", "A label such as C1 counts that element's sites, in the structure's order.", "The formation energy is relative to fcc Ag, graphite, O₂ molecules, N₂ molecules, H₂ molecules and orthorhombic S₈.", "Our list of phases has no other structure of this formula, so none was compared.", "r²SCAN+rVV10 puts Cu's and Ag's filled d levels too high, so such a compound's gap is typically 0.6 to 1.1 eV too narrow, and can close."], "values": {"formation_energy_eV_per_atom": -0.19, "energy_above_hull_meV_per_atom": 224, "cohesive_energy_eV_per_atom": 4.52, "band_gap_eV": 3.68, "gap_is_direct": true, "least_direct_gap_eV": 3.68, "density_g_per_cm3": 1.96, "volume_Å3_per_atom": 8.88, "magnetic_order": "none", "covalent_groups_of_non_metals_per_formula_unit": {"C6H6NO3S": 1, "C6H12N4": 1}, "dimensions_of_bonding": 2, "is_polar": true, "nearest_neighbours_Å": {"N–H": 1.01, "C–H": 1.08, "C–N": 1.35, "C–C": 1.38, "O–S": 1.47, "Ag–N": 2.34}, "neighbours": {"Ag": "3 N (2 at 2.34 and 1 at 2.42 Å) and 2 O at 2.71 Å", "C1": "2 C at 1.40 Å (120° apart) and 1 S at 1.75 Å", "C2": "1 N at 1.35 Å and 2 C at 1.41 Å", "C3, C4, C6 and C8": "2 H at 1.09 Å (110 to 111° apart) and 2 N at 1.46 to 1.49 Å (N–C–N 111 to 112°)", "C5 and C7": "1 H at 1.08 Å and 2 C at 1.38 to 1.41 Å (C–C–C 120 to 121°)", "O1": "1 S at 1.47 Å", "O2": "1 S at 1.47 Å and 1 Ag at 2.71 Å (S–O–Ag 94°)", "N1": "2 H at 1.01 Å (117° apart) and 1 C at 1.35 Å", "N2": "3 C (2 at 1.46 and 1 at 1.47 Å)", "N3 and N4": "3 C at 1.47 to 1.49 Å and 1 Ag at 2.34 to 2.42 Å", "H1, H2, H3, H5, H6, H7, H8, H9 and H10": "1 C at 1.08 to 1.09 Å", "H4": "1 N at 1.01 Å, facing 1 O at 1.93 Å (N–H···O 159°)", "S": "3 O at 1.47 Å and 1 C at 1.75 Å"}, "lowest_mixture_of_other_formulas": [{"formula": "NH4CH2O2N", "space_group": "Ibam", "share_of_atoms": 0.344, "formation_energy_eV_per_atom": -0.731, "structure_is_from": "the Materials Project"}, {"formula": "(NH4)2S", "space_group": "Fm-3m", "share_of_atoms": 0.275, "formation_energy_eV_per_atom": -0.377, "structure_is_from": "OQMD"}, {"formula": "C", "share_of_atoms": 0.269}, {"formula": "NH3·H2O", "space_group": "Pbca", "share_of_atoms": 0.087, "formation_energy_eV_per_atom": -0.675}, {"formula": "Ag", "share_of_atoms": 0.025}], "energy_above_that_mixture_meV_per_atom": 224}, "structure": {"cell": {"a": 6.57, "b": 13.083, "c": 8.268}, "sites": [["Ag", "2a", 0, 0.1117, 0.0111], ["C", "2a", 0, 0.3505, 0.5873], ["C", "2a", 0, 0.5426, 0.437], ["C", "2a", 0, 0.8528, 0.9512], ["C", "2a", 0, 0.8768, 0.543], ["C", "4b", 0.1838, 0.3978, 0.5469], ["C", "4b", 0.1804, 0.772, 0.7358], ["C", "4b", 0.1842, 0.4924, 0.4729], ["C", "4b", 0.1831, 0.955, 0.7605], ["O", "2a", 0, 0.1532, 0.5429], ["O", "4b", 0.1851, 0.2202, 0.7744], ["N", "2a", 0, 0.6378, 0.3726], ["N", "2a", 0, 0.7667, 0.8379], ["N", "2a", 0, 0.9522, 0.8634], ["N", "4b", 0.1865, 0.8698, 0.6431], ["H", "2a", 0, 0.8155, 0.4544], ["H", "2a", 0, 0.9507, 0.4822], ["H", "4b", 0.1358, 0.849, 0.0264], ["H", "4b", 0.1312, 0.672, 0.3382], ["H", "4b", 0.1792, 0.7087, 0.6499], ["H", "4b", 0.1872, 0.0272, 0.6947], ["H", "4b", 0.1732, 0.4709, 0.9416], ["H", "4b", 0.1733, 0.6401, 0.0721], ["H", "4b", 0.1842, 0.0524, 0.3389], ["H", "4b", 0.1838, 0.2316, 0.3116], ["S", "2a", 0, 0.2284, 0.6749]], "relaxed_in": "r²SCAN+rVV10", "before_relaxation": {"source": "a measured one from the Crystallography Open Database", "space_group": "Pmn2_1", "cell": {"a": 6.562, "b": 13.342, "c": 8.555}, "sites": [["Ag", "2a", 0, 0.1112, 0], ["C", "2a", 0, 0.3515, 0.5877], ["C", "2a", 0, 0.5405, 0.4444], ["C", "2a", 0, 0.8574, 0.9382], ["C", "2a", 0, 0.8789, 0.5418], ["C", "4b", 0.1819, 0.3979, 0.5493], ["C", "4b", 0.1824, 0.777, 0.7302], ["C", "4b", 0.1834, 0.4913, 0.478], ["C", "4b", 0.1847, 0.9569, 0.7515], ["O", "2a", 0, 0.1583, 0.5465], ["O", "4b", 0.1862, 0.2227, 0.7671], ["N", "2a", 0, 0.6367, 0.3814], ["N", "2a", 0, 0.7719, 0.8298], ["N", "2a", 0, 0.9555, 0.852], ["N", "4b", 0.1885, 0.8727, 0.6385], ["H", "2a", 0, 0.8257, 0.4662], ["H", "2a", 0, 0.9414, 0.4862], ["H", "4b", 0.1184, 0.8538, 0.0039], ["H", "4b", 0.1288, 0.6552, 0.3597], ["H", "4b", 0.1827, 0.7211, 0.6595], ["H", "4b", 0.1894, 0.0191, 0.6953], ["H", "4b", 0.1891, 0.4774, 0.9527], ["H", "4b", 0.1916, 0.6352, 0.0717], ["H", "4b", 0.1963, 0.0466, 0.3166], ["H", "4b", 0.1979, 0.2276, 0.2943], ["S", "2a", 0, 0.231, 0.6736]]}}, "measured": ["Measured at an unlisted temperature: a = 6.562 Å, b = 13.342 Å and c = 8.555 Å (J. Chem. Soc., Dalton Trans., 2002; COD 7011031). The relaxed volume is 5.1% smaller. In the measured cell, the relaxed fractional coordinates put every atom but H within 0.11 Å of its measured place, and every H within 0.31 Å. A measured place of H is often rough, above all where it was found with X-rays, which hardly see H and put it too near the atom that it is bonded to."], "notes_on_the_results": {"notes": ["DFT reaches this structure both by itself and after a learned potential has taken the relaxation's first steps. No distortion of lower symmetry was looked for, except any that an order of spins or orbitals brings, so the crystal may be unstable against one.", "Its volume ends 5% smaller than in the measured structure from which it began. The calculation leaves out thermal and zero-point expansion.", "Through its 2 O and 3 N, Ag shares an edge with 1 S. Through its 3 O, S shares an edge with 1 Ag. That count leaves out C.", "The strongest bonds, judged by their lengths, form layers and separate C₆H₆O₃NS groups, and the shortest contact between those is O–H at 1.93 Å. That joins two of one kind of part, and not parts of different kinds. Between atoms other than H it is Ag–O at 2.71 Å.", "No moments survive from a start with parallel spins.", "The band gap is direct, at Γ. The conduction bands are as low at the zone-boundary point k = (0.5, 0.5, 0.5), to within 0.01 eV. Here k is in the reciprocal axes of the conventional cell."]}, "run_times": {"relaxation_and_ground_state": ["The learned potential PET-MAD, first guess at the structure, which DFT may not use (80 atoms): 39 s on 4 vCPUs (AMD EPYC).", "r²SCAN+rVV10 single point, 2 runs (80 atoms, 18 k-points, spin-polarised): 22 to 25 s each on 16 vCPUs (AMD EPYC).", "r²SCAN+rVV10 relaxation, 3 runs (80 atoms): from 26 s (48 k-points, 2 steps) to 44 s (18 k-points, 10 steps) on 16 vCPUs (AMD EPYC), summing to 1.7 min.", "r²SCAN+rVV10 single point with band energies, 2 runs (80 atoms, 18 k-points): 25 s (bands at 15 k-points) and 43 s (bands at 36 k-points) on 16 vCPUs (AMD EPYC).", "Together these used 60 vCPU-minutes."]}}